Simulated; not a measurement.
{"formula": "Cr6CN2", "space_group": "P-31m", "property": "dilute substitutional solute", "of": {"solute": "Pt"}, "method": {"name": "r²SCAN supercell, relaxed in a fixed cell and corrected for its strain", "program": "dft", "known_error": "In pure non-magnetic metals, plain r²SCAN missed 22 measured heats of solution by 0.13 eV on average and up to 0.5, 32 changes of volume by 0.6 Å³ and up to 3.8, with transition metals' the worst, and 18 bindings with a vacancy by 0.07 eV and up to 0.2, and all three heats at saturation were 0.3 to 0.7 eV too high; no compound was checked; no magnet was checked in this functional."}, "notes": ["One atom of Pt took the place of one of Cr or C or N in an antiferromagnetic supercell of 72 atoms that repeats every 9.7 Å, and the atoms were relaxed in the fixed cell. Each of four unlike sites was calculated.", "The remaining notes are on the crystal's structure and ground state.", "r²SCAN can give a metal moments that are too large, or that the real one lacks, and can choose the wrong order.", "r²SCAN puts the magnetic metals Cr, Fe and Co too low in energy beside many of their compounds, so this crystal's energy above the hull may be too high."], "caution": "Some of these results are doubtful; see the notes after them.", "structure": {"cell": {"a": 4.874, "c": 4.533}, "sites": [["Cr", "6k", 0.338, 0, 0.2461], ["C", "1a", 0, 0, 0], ["N", "2d", "1/3", "2/3", 0.5]], "relaxed_in": "r²SCAN", "starting_structure": "a calculated one, made by putting other elements into a structure from the Materials Project or the Crystallography Open Database and relaxing it with the learned potential PET-OMat"}, "values": {"replaces": "Cr", "heat_of_solution_from_its_element_eV": 1.32, "chemical_potential_of_the_replaced_atom_for_that_heat_from_its_element_eV": 0.0, "heat_of_solution_at_saturation_eV": 2.27, "change_of_volume_Å3_per_solute_atom": 5.7}, "ground_state": {"method": "r²SCAN", "program": "dft", "energy_above_hull_meV_per_atom": 93, "magnetic_order": "antiferromagnetic"}, "notes_on_the_results": {"notes": ["Its heat of solution on Cr is 1.32 eV, counted from fcc Pt (space group Fm-3m). By these energies the host lies above a mixture of other phases, and so can't grow in equilibrium. The conditions that those would set stand in for its growth, with a chemical potential, counted from the element at 0 K, of 0.00 eV for Cr. The heat would be 1.53 eV on Cr, 3.38 eV on C and 3.77 eV on N. At saturation the heat on Cr is 2.27 eV, with chemical potentials, counted from the elements at 0 K, of −0.95 eV for Pt and 0.00 eV for Cr, in equilibrium with elemental Cr and solid CrPt from the Materials Project. The higher the heat at saturation, the less dissolves. The host lies 93 meV per atom above its competing phases of other formulas, and is taken as level with them for the chemical potentials, which is a convention: setting them by the host and some of those phases could move a heat by many times that much.", "With the Pt on Cr, relaxing moves the nearest atoms: 2 N by 0.13 Å outwards; 1 C by 0.09 Å outwards. The Pt ends 0.30 Å off the site, and as nearest neighbours has 1 C at 2.04 Å and 2 N at 2.21 Å. By the cell's stress and the host's bulk modulus, each atom of Pt would swell the crystal by 5.7 Å³, or 55% of a mean atom's volume. For the fixed cell's strain, 0.02 eV has been taken off its energy there. The Pt itself has next to no moment. The cell has a net moment of 1.68 μB.", "On Cr the Pt would change the volume by +6.1 Å³, has next to no moment, and has 1 C at 2.00 Å and 2 N at 2.21 to 2.24 Å. On C it would change the volume by +16.0 Å³, ends 1.02 Å off the site, has a moment of 0.10 μB, and has 4 Cr at 2.25 to 2.65 Å. On N it would change the volume by +20.2 Å³, ends 0.73 Å off the site, has next to no moment, and has 6 Cr at 2.30 to 2.59 Å and 2 N at 2.66 Å.", "No site between the atoms was calculated. Each cell was relaxed again after the Pt had been pushed 0.3 Å off its place, so that no symmetry could hold it. That lowered the cell's energy by 1.27 eV for the lone Pt on C, and the results above are for that form. A lower form may still have been missed. Zero-point motion and the entropy of vibrations are left out.", "The remaining notes are on the crystal's structure and ground state.", "A non-collinear magnetic order, of which none was calculated, is likely to be lower.", "In its magnetic order, a distortion strains the crystal by up to 1.0% and shifts atoms by up to 0.10 Å, which is averaged out in the structure that is given."]}, "run_times": {"this_property": ["Choice of a supercell: 2 s on 16 vCPUs (Intel Xeon).", "r²SCAN single point, 18 runs (spin-polarised): from 32 s (18 atoms, 768 k-points) to 17 min (72 atoms, 192 k-points) on 16 vCPUs, summing to 87 min.", "r²SCAN relaxation in a fixed cell, 13 runs (72 atoms, 3×3×3 k-mesh, spin-polarised): from 1.7 min (5 steps) to 34 min (20 steps) on 16 vCPUs, summing to 89 min.", "Together these used 47 vCPU-hours.", "Its runs, timed or not, include those on the perfect crystal, but not any shared ones behind its elements' energies and its competing phases."]}}